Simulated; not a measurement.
{"material": "amorphous SiO₂/largely crystalline HfO₂ with an oxide layer of 75% Sn and 25% Y", "family": "dipole layers between amorphous silica and largely crystalline hafnia", "design": {"dopant": "Sn", "codopant": "Y", "share": 25}, "added_cations_1e14_per_cm2": {"Sn": 5.44, "Y": 1.81}, "method": "Learned potentials made this structure. NEP89 quenched the two films, and PET-MAD relaxed them, and then, with every mass set to 25 u, melted the middle of the stack at 5000 K, held it at 3200 K for 4.5 ps, cooled it to 1400 K in 9 ps and then to 100 K, and relaxed it. r²SCAN at 500 eV (PAW, Γ point, dipole correction) then relaxed it for up to 12 steps, towards 0.12 eV/Å. Atoms tagged 0 stayed where the potentials put them, and those tagged 2 moved as one body. The undoped stacks' and crystalline oxides' values were calculated beforehand in the DFT code, with the same PAW files. A threshold shift is the vacuum step of a blank, which is the same stack with a layer of HfO₂, less this stack's.", "check_against_measurements": "This method missed its check: for six elements, differences between mean shifts were 0.32 V off, where 0.25 was allowed and predicting no change gives 0.44. That supports a large change's direction, and not its size. The other quantities are unchecked. No measured shift was compared for Sn. Measured with Y alone, in other stacks: −0.14 V for 0.1 nm of its oxide, and −0.22 V for 0.7 nm (Zheng et al., IEEE Transactions on Electron Devices, 2022).", "limits": "There is no silicon channel, gate metal or fixed charge, and the layer was put at the interface by hand. The potentials have no explicit long-range electrostatics. PET-MAD's energies favour large dipoles more than r²SCAN's do, so it probably exaggerates differences between layers. The slab's free faces can set its gap. The melt's height is fixed by an assumed volume for each oxide, which the added thickness mostly repeats.", "note": "This is one small glass. Its step scatters from glass to glass by 0.6 to 1.2 V, depending on the layer, so only the mean of many is a prediction. A state's shares are as the DFT code divides it among the atoms, and another division would give other shares.", "zero_of_the_shifts": "The blank only adds HfO₂ to HfO₂, which should shift nothing, yet its vacuum step lies 0.26 ± 0.05 V from that of the stack with no layer, for an unknown cause. So the zero of these shifts is unsure by about that much, and those from the blank were mostly more negative than the measured ones. This layer's mean shift is negative from the blank and positive from the stack with no layer, so the calculation doesn't show which way it moves a threshold.", "threshold_shift_of_all_cells_V": {"mean": -0.056, "standard_error": 0.067, "cells": 123, "mean_from_the_stack_with_no_layer": 0.187}, "r2SCAN": {"vacuum_step_hafnia_less_silica_eV": -2.443, "slab_gap_eV": 3.269, "highest_filled_state_shares": {"O": 0.95, "Si": 0.03, "Hf": 0.0, "Y": 0.01, "Sn": 0.0}, "lowest_empty_state_shares": {"O": 0.61, "Si": 0.02, "Hf": 0.05, "Y": 0.01, "Sn": 0.31}, "threshold_shift_V": 0.817, "largest_force_left_eV_per_angstrom": 0.111, "dopants": {"Sn": {"effective_coordination_number": 4.96, "oxygen_bond_angstrom": 2.012, "share_of_its_oxygens_on_Si": 0.39, "share_of_its_oxygens_on_Hf": 0.43}, "Y": {"effective_coordination_number": 4.96, "oxygen_bond_angstrom": 2.227, "share_of_its_oxygens_on_Si": 0.5, "share_of_its_oxygens_on_Hf": 0.42}}, "Si_O_Si_bridges": 41, "oxygens_on_one_Si": 14, "O_O_bonds": 0}, "structure_from_the_learned_potentials": {"cell_angstrom": [10.5, 10.5, 29.0], "elements": "O Si O O O O O O O O O O O Si Si Si O O Si Si O O O O Si Si O Si Si O Si O Si O O O O Si O Si Si O O O Si O O O O O Si O O O O O O O Si O Si O Si O O Si Si Si Si O O O O Hf O O O Hf O O O Hf O O Hf O O Hf Hf O O Hf O O O O Hf O O O O Hf Hf O Hf O Hf Hf O Hf O O O Hf O O Hf O O Hf O O O Hf Hf O Hf O O O O Hf Hf O O Hf O O O O O Hf O O Y O O O O O O O O O O Sn O Sn Sn O O Sn O O Sn Sn Y", "tags": "10011000111011110011001000001110011011000111110101101001111000011100110012112122211122112221111112212122222121121222112122112111221221122111222111111111111111111111111", "positions_angstrom": [[0.837, 6.426, 13.24], [8.002, 7.991, 5.986], [7.133, 3.147, 7.357], [7.966, 6.502, 9.375], [1.048, 6.75, 10.568], [8.863, 3.274, 5.45], [6.727, 7.056, 5.6], [1.797, 2.548, 8.436], [9.97, 8.452, 12.122], [5.175, 7.207, 12.384], [10.202, 3.757, 9.987], [3.029, 1.208, 6.522], [8.636, 0.36, 11.462], [5.706, 8.743, 12.227], [1.959, 1.633, 14.421], [5.609, 9.319, 15.413], [7.755, 9.486, 5.325], [6.931, 1.698, 5.1], [4.601, 4.67, 11.02], [5.03, 6.084, 13.555], [6.109, 5.636, 7.732], [7.339, 0.576, 7.461], [7.645, 2.905, 11.989], [2.779, 5.827, 8.338], [5.842, 5.8, 6.145], [6.678, 1.872, 8.228], [9.803, 2.257, 7.905], [6.895, 0.259, 5.902], [4.424, 8.804, 9.436], [1.105, 0.605, 13.397], [0.088, 6.942, 11.871], [10.271, 7.116, 8.118], [10.006, 3.238, 6.587], [0.856, 1.514, 10.577], [6.356, 6.031, 14.497], [5.298, 10.439, 5.904], [5.9, 5.276, 10.27], [7.37, 1.428, 11.317], [10.113, 4.796, 7.033], [2.876, 5.554, 6.738], [8.895, 7.682, 8.776], [7.177, 1.809, 9.739], [2.308, 2.536, 12.967], [4.844, 9.363, 10.94], [8.733, 9.229, 11.364], [0.962, 2.041, 15.685], [8.03, 8.326, 7.571], [3.33, 5.637, 10.811], [1.516, 6.285, 6.153], [4.361, 3.123, 10.805], [0.964, 1.787, 12.19], [4.183, 9.732, 8.07], [5.508, 9.244, 13.786], [0.881, 2.665, 5.938], [4.234, 6.1, 6.015], [9.088, 8.868, 9.824], [4.945, 4.695, 12.656], [3.004, 8.069, 9.628], [2.484, 6.554, 9.797], [3.01, 3.944, 6.545], [10.464, 6.344, 6.694], [6.355, 4.455, 5.33], [4.367, 0.51, 7.108], [9.331, 7.711, 18.35], [6.08, 0.886, 12.067], [6.375, 6.316, 9.15], [2.219, 2.569, 6.856], [7.271, 3.165, 5.744], [0.37, 2.492, 9.243], [5.593, 7.727, 9.127], [9.401, 7.14, 5.688], [5.075, 1.674, 8.01], [5.547, 9.502, 18.765], [9.207, 10.199, 23.472], [2.576, 9.776, 18.746], [3.495, 1.421, 14.866], [5.707, 8.736, 22.078], [9.176, 6.235, 19.756], [2.207, 0.959, 21.892], [2.208, 3.484, 22.08], [7.458, 0.993, 23.847], [7.504, 8.756, 18.482], [4.249, 6.382, 18.13], [2.019, 7.372, 17.907], [7.456, 7.617, 22.368], [3.955, 6.243, 23.839], [5.728, 4.184, 18.567], [3.845, 3.392, 18.76], [2.208, 10.201, 23.473], [3.958, 9.051, 23.899], [9.205, 0.953, 21.889], [5.829, 0.8, 19.743], [7.456, 2.172, 19.857], [4.927, 1.64, 18.156], [7.576, 10.169, 20.026], [7.45, 7.472, 20.228], [9.792, 0.738, 16.282], [3.957, 0.993, 23.843], [2.207, 8.734, 22.081], [2.098, 2.174, 18.299], [5.708, 6.21, 21.886], [2.483, 6.219, 19.752], [3.957, 2.368, 22.372], [9.207, 3.479, 22.083], [5.707, 4.952, 23.468], [7.454, 3.803, 23.898], [3.956, 7.62, 22.37], [0.702, 3.508, 17.55], [7.456, 9.051, 23.895], [3.94, 8.445, 18.119], [3.91, 1.865, 20.296], [0.458, 3.8, 23.898], [7.095, 2.428, 16.86], [5.708, 10.202, 23.472], [9.209, 8.73, 22.08], [0.454, 6.241, 23.848], [9.201, 0.896, 19.644], [8.782, 10.265, 17.833], [9.21, 6.203, 21.887], [1.974, 0.888, 19.808], [2.201, 6.208, 21.889], [3.958, 3.802, 23.898], [3.958, 4.833, 20.244], [0.58, 8.764, 18.169], [0.457, 7.614, 22.373], [3.974, 7.562, 20.228], [5.732, 5.926, 19.664], [0.546, 9.712, 16.485], [0.458, 9.05, 23.9], [7.456, 6.244, 23.839], [9.749, 4.586, 18.609], [2.207, 4.952, 23.471], [7.456, 2.366, 22.373], [0.571, 7.043, 20.197], [7.591, 4.946, 19.94], [0.458, 2.365, 22.372], [5.707, 3.485, 22.077], [8.077, 4.699, 16.441], [8.726, 1.442, 14.834], [0.354, 2.081, 20.296], [5.71, 0.959, 21.891], [9.207, 4.951, 23.472], [0.455, 0.991, 23.843], [8.851, 4.453, 13.884], [3.047, 5.696, 16.357], [6.937, 8.596, 16.138], [9.706, 2.096, 17.834], [3.851, 3.65, 16.683], [0.28, 10.095, 19.695], [10.333, 2.778, 12.678], [5.834, 0.316, 15.856], [2.084, 4.67, 18.485], [4.323, 8.634, 16.189], [9.284, 5.982, 11.709], [6.817, 6.791, 17.963], [7.703, 3.704, 18.306], [5.863, 2.945, 14.541], [7.767, 3.159, 15.002], [7.399, 6.609, 16.032], [3.738, 6.172, 14.48], [9.221, 7.138, 15.479], [10.202, 5.695, 14.659], [0.921, 4.862, 15.998], [7.29, 8.671, 11.852], [5.048, 2.057, 16.177], [9.215, 4.043, 11.712], [4.647, 2.313, 12.764]]}, "structure_after_r2SCAN": {"cell_angstrom": [10.5, 10.5, 29.0], "elements": "O Si O O O O O O O O O O O Si Si Si O O Si Si O O O O Si Si O Si Si O Si O Si O O O O Si O Si Si O O O Si O O O O O Si O O O O O O O Si O Si O Si O O Si Si Si Si O O O O Hf O O O Hf O O O Hf O O Hf O O Hf Hf O O Hf O O O O Hf O O O O Hf Hf O Hf O Hf Hf O Hf O O O Hf O O Hf O O Hf O O O Hf Hf O Hf O O O O Hf Hf O O Hf O O O O O Hf O O Y O O O O O O O O O O Sn O Sn Sn O O Sn O O Sn Sn Y", "tags": "10011000111011110011001000001110011011000111110101101001111000011100110012112122211122112221111112212122222121121222112122112111221221122111222111111111111111111111111", "positions_angstrom": [[0.933, 6.578, 13.148], [8.002, 7.991, 5.986], [7.133, 3.147, 7.357], [7.978, 6.502, 9.391], [1.065, 6.851, 10.482], [8.863, 3.274, 5.45], [6.727, 7.056, 5.6], [1.797, 2.548, 8.436], [10.082, 8.614, 12.072], [5.29, 7.273, 12.163], [10.23, 3.875, 9.876], [3.029, 1.208, 6.522], [8.749, 0.464, 11.405], [5.796, 8.821, 12.075], [2.0, 1.746, 14.283], [5.673, 9.495, 15.194], [7.755, 9.486, 5.325], [6.931, 1.698, 5.1], [4.575, 4.679, 10.933], [5.058, 6.187, 13.351], [6.109, 5.636, 7.732], [7.339, 0.576, 7.461], [7.739, 3.004, 11.908], [2.779, 5.827, 8.338], [5.842, 5.8, 6.145], [6.678, 1.872, 8.228], [9.803, 2.257, 7.905], [6.895, 0.259, 5.902], [4.476, 8.828, 9.398], [1.013, 0.771, 13.333], [0.165, 7.099, 11.798], [10.271, 7.116, 8.118], [10.006, 3.238, 6.587], [0.766, 1.575, 10.535], [6.359, 6.113, 14.323], [5.298, 10.439, 5.904], [5.882, 5.291, 10.223], [7.469, 1.506, 11.284], [10.113, 4.796, 7.033], [2.876, 5.554, 6.738], [8.895, 7.682, 8.776], [7.208, 1.84, 9.72], [2.374, 2.574, 12.814], [4.942, 9.493, 10.831], [8.829, 9.336, 11.303], [1.014, 2.236, 15.514], [8.03, 8.326, 7.571], [3.276, 5.616, 10.792], [1.516, 6.285, 6.153], [4.38, 3.132, 10.695], [0.945, 1.939, 12.11], [4.183, 9.732, 8.07], [5.515, 9.319, 13.602], [0.881, 2.665, 5.938], [4.234, 6.1, 6.015], [9.134, 8.9, 9.778], [4.931, 4.749, 12.554], [3.085, 8.073, 9.66], [2.504, 6.581, 9.768], [3.01, 3.944, 6.545], [10.464, 6.344, 6.694], [6.355, 4.455, 5.33], [4.367, 0.51, 7.108], [9.376, 7.894, 18.034], [6.212, 0.953, 12.07], [6.39, 6.333, 9.129], [2.219, 2.569, 6.856], [7.271, 3.165, 5.744], [0.355, 2.544, 9.199], [5.65, 7.76, 9.106], [9.401, 7.14, 5.688], [5.075, 1.674, 8.01], [5.598, 9.703, 18.498], [9.28, 10.425, 23.16], [2.619, 9.957, 18.463], [3.518, 1.486, 14.74], [5.78, 8.961, 21.767], [9.239, 6.439, 19.456], [2.28, 1.184, 21.58], [2.281, 3.71, 21.769], [7.53, 1.218, 23.536], [7.558, 8.964, 18.185], [4.269, 6.556, 17.855], [2.068, 7.561, 17.616], [7.529, 7.843, 22.057], [4.028, 6.469, 23.528], [5.786, 4.379, 18.301], [3.902, 3.607, 18.49], [2.28, 10.426, 23.162], [4.031, 9.277, 23.588], [9.278, 1.179, 21.577], [5.905, 0.996, 19.462], [7.524, 2.388, 19.595], [4.981, 1.828, 17.899], [7.647, 10.379, 19.724], [7.529, 7.685, 19.932], [9.852, 0.902, 15.985], [4.03, 1.219, 23.532], [2.28, 8.96, 21.77], [2.192, 2.346, 18.011], [5.781, 6.436, 21.575], [2.539, 6.413, 19.454], [4.03, 2.594, 22.061], [9.28, 3.704, 21.772], [5.78, 5.178, 23.157], [7.527, 4.029, 23.587], [4.028, 7.845, 22.059], [0.76, 3.657, 17.316], [7.529, 9.277, 23.584], [3.993, 8.632, 17.867], [3.973, 2.084, 20.008], [0.531, 4.026, 23.587], [7.167, 2.584, 16.64], [5.781, 10.428, 23.16], [9.282, 8.956, 21.769], [0.527, 6.467, 23.537], [9.272, 1.1, 19.336], [8.837, 10.455, 17.536], [9.283, 6.428, 21.576], [2.046, 1.079, 19.509], [2.274, 6.433, 21.578], [4.03, 4.028, 23.586], [4.016, 5.047, 19.975], [0.637, 8.949, 17.898], [0.529, 7.839, 22.062], [4.037, 7.775, 19.93], [5.786, 6.128, 19.38], [0.618, 9.884, 16.215], [0.53, 9.276, 23.588], [7.529, 6.47, 23.528], [9.798, 4.758, 18.368], [2.28, 5.177, 23.16], [7.529, 2.592, 22.062], [0.632, 7.284, 19.886], [7.64, 5.167, 19.658], [0.53, 2.591, 22.061], [5.78, 3.711, 21.766], [8.108, 4.888, 16.228], [8.778, 1.622, 14.556], [0.435, 2.304, 19.976], [5.782, 1.185, 21.58], [9.28, 5.176, 23.16], [0.528, 1.216, 23.532], [8.83, 4.637, 13.704], [3.052, 5.89, 16.08], [7.008, 8.785, 15.902], [9.765, 2.261, 17.552], [3.9, 3.844, 16.417], [0.336, 10.306, 19.405], [10.475, 3.101, 12.58], [5.909, 0.504, 15.577], [2.128, 4.851, 18.238], [4.388, 8.831, 15.962], [9.341, 6.16, 11.659], [6.819, 7.008, 17.697], [7.759, 3.901, 18.052], [5.895, 3.095, 14.337], [7.791, 3.308, 14.784], [7.431, 6.78, 15.79], [3.76, 6.4, 14.233], [9.233, 7.308, 15.205], [10.214, 5.828, 14.464], [0.938, 5.015, 15.787], [7.392, 8.775, 11.79], [5.092, 2.224, 15.95], [9.24, 4.219, 11.562], [4.692, 2.325, 12.622]]}, "run_times": ["melt and quench of 2 cells with the learned potential PET-MAD, 64 runs (167 atoms): 2,192 to 5,399 s each on 4 vCPUs (AMD EPYC, Intel Xeon).", "r²SCAN relaxation, 127 runs (167 atoms): 117 to 1,279 s each on 16 vCPUs (AMD EPYC, Intel Xeon).", "HSE06 single point, 4 runs (167 atoms): 496 to 995 s each on 16 vCPUs (AMD EPYC, Intel Xeon)."]}